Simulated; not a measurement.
{"formula": "Y5AlSi5", "space_group": "Cmcm", "property": "electric field gradients and quadrupole couplings", "method": {"name": "r²SCAN", "program": "dft", "known_error": "In our tests on 74 crystals, 83 quadrupole couplings of various elements lay typically 10% from the measured ones, and within 25% four times in five, though small ones can be far off."}, "notes": ["The gradients are for atoms at rest. Vzz is the tensor's principal value of largest size. A coupling is the size of eQVzz/h, for the isotope's tabulated quadrupole moment Q (Stone, IAEA, INDC(NDS)-0833, 2021). A site's number counts its element's sites in the structure's order."], "caution": "Some of these results are doubtful; see the notes after them.", "structure": {"cell": {"a": 4.181, "b": 10.517, "c": 21.137}, "sites": [["Y", "4c", 0, 0.2915, 0.25], ["Y", "8f", 0, 0.0075, 0.157], ["Y", "8f", 0, 0.2951, 0.0645], ["Al", "4a", 0, 0, 0], ["Si", "4c", 0, 0.5742, 0.25], ["Si", "8f", 0, 0.2761, 0.6584], ["Si", "8f", 0, 0.4131, 0.5653]], "relaxed_in": "r²SCAN", "starting_structure": "a guess, made by putting other elements into another crystal's structure, and relaxing or resizing it with learned potentials"}, "values": {"sites": {"Y1": {"Vzz_1e21_V_per_m2": -1.16, "asymmetry": 0.32}, "Y2": {"Vzz_1e21_V_per_m2": -0.78, "asymmetry": 0.67}, "Y3": {"Vzz_1e21_V_per_m2": -1.77, "asymmetry": 0.6}, "Al": {"Vzz_1e21_V_per_m2": -1.92, "asymmetry": 0.03, "Vzz_axis": "at 87° to its shortest bond (to Si)", "isotope": "27Al", "quadrupole_coupling_size_MHz": 6.8, "highest_NQR_line_MHz": 2.04}, "Si1": {"Vzz_1e21_V_per_m2": -2.7, "asymmetry": 0.24}, "Si2": {"Vzz_1e21_V_per_m2": -2.94, "asymmetry": 0.8}, "Si3": {"Vzz_1e21_V_per_m2": 3.24, "asymmetry": 0.96}}}, "ground_state": {"method": "r²SCAN", "program": "dft", "energy_above_hull_meV_per_atom": 5, "magnetic_order": "none"}, "notes_on_the_results": {"notes": ["Among the atoms of Al, Vzz lies along 2 different directions.", "By Löwdin's projections, Al's p orbital along the axis of Vzz holds 0.94 electrons, and the two across it 0.67 each on average. These counts move charge from anions to cations, so they compare only between sites with like neighbours, and to about 0.03 electron. In our tests such counts followed large changes of a gradient, but not always those of about 10%.", "At Y1, Y2, Y3, Si1, Si2 and Si3, a coarser mesh of k-points may change the gradient by up to a quarter, or by 0.04 × 10²¹ V/m² where it is small.", "Where the asymmetry is near 1, Vzz's sign and axis say little."]}, "run_times": {"this_property": ["r²SCAN single point with electric field gradients, 2 runs (22 atoms): 13 s (192 k-points) and 28 s (432 k-points) on 16 vCPUs (AMD EPYC).", "r²SCAN single point (22 atoms, 192 k-points): 14 s on 16 vCPUs (AMD EPYC).", "Together these used 15 vCPU-minutes."]}}